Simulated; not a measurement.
{"material": "amorphous SiO₂/largely crystalline HfO₂ with an oxide layer of 50% Ac and 50% Hg", "family": "dipole layers between amorphous silica and largely crystalline hafnia", "design": {"dopant": "Hg", "codopant": "Ac", "share": 50}, "added_cations_1e14_per_cm2": {"Ac": 3.63, "Hg": 3.63}, "method": "Learned potentials made this structure. NEP89 quenched the two films, and PET-MAD relaxed them, and then, with every mass set to 25 u, melted the middle of the stack at 5000 K, held it at 3200 K for 4.5 ps, cooled it to 1400 K in 9 ps and then to 100 K, and relaxed it. r²SCAN at 500 eV (PAW, Γ point, dipole correction) then relaxed it for up to 12 steps, towards 0.12 eV/Å. Atoms tagged 0 stayed where the potentials put them, and those tagged 2 moved as one body. The undoped stacks' and crystalline oxides' values were calculated beforehand in the DFT code, with the same PAW files. A threshold shift is the vacuum step of a blank, which is the same stack with a layer of HfO₂, less this stack's.", "check_against_measurements": "This method missed its check: for six elements, differences between mean shifts were 0.32 V off, where 0.25 was allowed and predicting no change gives 0.44. That supports a large change's direction, and not its size. The other quantities are unchecked. No measured shift was compared for Ac. No measured shift was compared for Hg.", "limits": "There is no silicon channel, gate metal or fixed charge, and the layer was put at the interface by hand. The potentials have no explicit long-range electrostatics. PET-MAD's energies favour large dipoles more than r²SCAN's do, so it probably exaggerates differences between layers. The slab's free faces can set its gap. The melt's height is fixed by an assumed volume for each oxide, which the added thickness mostly repeats.", "note": "This is one small glass. Its step scatters from glass to glass by 0.6 to 1.2 V, depending on the layer, so only the mean of many is a prediction. A state's shares are as the DFT code divides it among the atoms, and another division would give other shares.", "zero_of_the_shifts": "The blank only adds HfO₂ to HfO₂, which should shift nothing, yet its vacuum step lies 0.26 ± 0.05 V from that of the stack with no layer, for an unknown cause. So the zero of these shifts is unsure by about that much, and those from the blank were mostly more negative than the measured ones.", "r2SCAN": {"vacuum_step_hafnia_less_silica_eV": 0.439, "slab_gap_eV": 1.179, "highest_filled_state_shares": {"O": 0.94, "Si": 0.0, "Hf": 0.05, "Ac": 0.01, "Hg": 0.0}, "lowest_empty_state_shares": {"O": 0.5, "Si": 0.02, "Hf": 0.02, "Ac": 0.01, "Hg": 0.45}, "threshold_shift_V": -1.355, "largest_force_left_eV_per_angstrom": 1.411, "dopants": {"Ac": {"effective_coordination_number": 5.98, "oxygen_bond_angstrom": 2.553, "share_of_its_oxygens_on_Si": 0.33, "share_of_its_oxygens_on_Hf": 0.76}, "Hg": {"effective_coordination_number": 2.22, "oxygen_bond_angstrom": 2.074, "share_of_its_oxygens_on_Si": 0.78, "share_of_its_oxygens_on_Hf": 0.22}}, "Si_O_Si_bridges": 41, "oxygens_on_one_Si": 14, "O_O_bonds": 0}, "structure_from_the_learned_potentials": {"cell_angstrom": [10.5, 10.5, 30.0], "elements": "O O O O O O O O O O Si O O Si O Si O Si Si Si O O Si O Si Si O O O O O O O O O Si Si Si Si O O O O Si Si Si Si O O O O O O Si O Si Si Si O Si Si O O O Si O O O O O O O O O Hf O O Hf O O O O Hf Hf O Hf Hf O O O O O O O Hf Hf Hf O O O Hf O O O O Hf O O O O O Hf Hf O O O O Hf O O O Hf Hf O O Hf Hf O O O Hf O Hf O O Hf Hf O Hf O Hf O O O Ac Hg Hg O Ac Ac Hg O Hg Ac O O O O O O O O", "tags": "111111010110011001101100110001111110100000001100101011010100010101000000212212122222111121121111122112211112221212222211212122112222211111212211111111111111111111", "positions_angstrom": [[1.663, 5.501, 11.449], [0.162, 4.633, 13.49], [9.416, 9.789, 10.99], [1.169, 0.584, 10.373], [9.658, 4.794, 11.115], [0.861, 2.916, 11.671], [4.453, 9.65, 6.981], [7.107, 6.404, 13.366], [8.537, 1.467, 6.533], [8.652, 7.214, 10.787], [3.137, 5.663, 12.097], [7.376, 3.233, 5.22], [0.946, 4.693, 7.222], [3.962, 2.661, 12.544], [5.872, 0.106, 10.836], [6.876, 3.673, 9.143], [5.668, 2.308, 6.745], [5.209, 9.333, 11.631], [1.733, 2.131, 10.543], [7.638, 4.477, 6.261], [7.387, 4.854, 10.134], [6.986, 2.124, 9.615], [7.037, 1.801, 6.005], [3.736, 7.984, 9.04], [10.046, 0.924, 16.238], [10.353, 10.289, 9.771], [4.227, 7.091, 6.634], [0.634, 2.072, 6.813], [2.06, 8.692, 7.115], [8.295, 8.598, 13.077], [3.453, 4.248, 12.809], [4.141, 6.031, 10.86], [10.072, 4.172, 16.149], [1.132, 1.248, 16.084], [0.16, 7.894, 12.456], [10.15, 5.696, 7.245], [9.256, 8.365, 11.798], [1.544, 3.213, 7.551], [5.978, 0.838, 9.392], [6.539, 0.26, 5.628], [0.088, 8.867, 8.947], [5.784, 6.479, 8.61], [7.687, 3.846, 7.759], [4.573, 2.698, 7.871], [2.785, 6.958, 14.951], [4.847, 7.075, 9.813], [0.469, 8.68, 7.365], [9.09, 5.178, 6.12], [5.708, 8.059, 10.731], [5.279, 3.87, 8.785], [3.227, 6.726, 13.342], [10.352, 9.984, 6.589], [3.25, 2.199, 11.117], [6.932, 7.987, 13.788], [9.738, 0.863, 8.72], [0.471, 4.482, 11.951], [5.798, 6.813, 7.003], [8.788, 5.727, 10.172], [4.536, 1.378, 8.827], [9.944, 0.983, 7.119], [3.575, 8.362, 7.451], [5.753, 8.935, 13.126], [6.461, 5.6, 6.174], [0.983, 10.238, 18.824], [6.073, 9.755, 6.844], [3.646, 9.655, 11.689], [9.519, 5.755, 8.739], [6.605, 8.215, 6.692], [3.15, 3.108, 7.21], [6.627, 10.364, 8.26], [1.504, 2.949, 9.139], [10.481, 7.232, 6.848], [4.676, 1.419, 22.963], [9.628, 1.728, 17.61], [1.173, 8.14, 24.352], [1.171, 9.394, 22.769], [6.466, 0.154, 21.173], [6.422, 5.556, 23.252], [2.85, 3.77, 17.012], [1.176, 6.668, 22.965], [6.422, 4.181, 24.722], [8.169, 9.396, 22.77], [9.923, 5.557, 23.252], [4.675, 2.888, 24.354], [3.937, 6.8, 16.094], [10.127, 6.506, 18.95], [7.873, 9.054, 20.567], [9.92, 5.063, 20.987], [8.173, 6.671, 22.962], [8.468, 4.775, 18.702], [2.89, 5.497, 21.216], [1.176, 4.143, 22.772], [3.136, 8.416, 20.038], [6.924, 2.233, 17.53], [2.785, 5.688, 17.546], [1.424, 9.231, 20.603], [1.397, 4.162, 20.631], [2.925, 1.741, 24.78], [2.923, 4.182, 24.731], [0.362, 7.647, 20.352], [9.87, 1.041, 19.516], [9.918, 1.742, 24.78], [2.925, 6.992, 24.78], [6.466, 5.49, 21.15], [0.78, 2.379, 19.946], [8.002, 4.239, 20.61], [9.035, 1.593, 15.139], [6.422, 9.432, 24.728], [8.174, 1.424, 22.954], [4.673, 6.671, 22.961], [9.234, 7.021, 17.226], [9.921, 0.306, 23.253], [4.629, 4.687, 20.459], [6.422, 6.99, 24.779], [9.923, 6.992, 24.778], [4.679, 9.395, 22.767], [4.67, 4.144, 22.771], [2.923, 0.306, 23.252], [4.469, 5.646, 18.695], [8.101, 10.38, 19.093], [1.172, 1.419, 22.969], [1.409, 9.172, 16.844], [4.675, 8.14, 24.352], [8.38, 7.362, 19.679], [2.923, 9.433, 24.721], [8.173, 2.89, 24.348], [6.638, 1.459, 19.323], [4.836, 0.574, 19.117], [8.173, 4.148, 22.766], [6.428, 1.739, 24.777], [8.172, 8.141, 24.353], [9.922, 4.184, 24.724], [6.425, 0.304, 23.252], [1.407, 7.39, 17.716], [2.882, 0.216, 21.178], [8.4, 3.602, 17.045], [4.6, 9.622, 20.548], [6.081, 8.431, 19.856], [1.173, 2.892, 24.357], [10.042, 9.803, 16.336], [2.924, 5.554, 23.257], [9.918, 9.433, 24.725], [7.462, 5.043, 16.11], [6.091, 3.251, 20.079], [2.75, 1.689, 18.409], [4.756, 0.04, 15.792], [1.926, 8.813, 12.18], [1.979, 8.366, 15.021], [1.665, 3.294, 14.971], [6.802, 6.948, 17.624], [7.095, 0.798, 15.212], [6.997, 8.08, 15.379], [6.304, 4.623, 12.981], [9.554, 6.225, 15.059], [8.444, 2.311, 20.208], [9.928, 10.316, 21.121], [3.234, 3.284, 20.104], [3.134, 10.129, 16.996], [5.584, 2.835, 12.421], [1.767, 5.787, 15.452], [1.217, 5.111, 18.878], [3.393, 1.899, 13.811]]}, "structure_after_r2SCAN": {"cell_angstrom": [10.5, 10.5, 30.0], "elements": "O O O O O O O O O O Si O O Si O Si O Si Si Si O O Si O Si Si O O O O O O O O O Si Si Si Si O O O O Si Si Si Si O O O O O O Si O Si Si Si O Si Si O O O Si O O O O O O O O O Hf O O Hf O O O O Hf Hf O Hf Hf O O O O O O O Hf Hf Hf O O O Hf O O O O Hf O O O O O Hf Hf O O O O Hf O O O Hf Hf O O Hf Hf O O O Hf O Hf O O Hf Hf O Hf O Hf O O O Ac Hg Hg O Ac Ac Hg O Hg Ac O O O O O O O O", "tags": "111111010110011001101100110001111110100000001100101011010100010101000000212212122222111121121111122112211112221212222211212122112222211111212211111111111111111111", "positions_angstrom": [[1.686, 5.465, 11.392], [0.17, 4.589, 13.42], [9.431, 9.779, 10.982], [1.199, 0.565, 10.344], [9.687, 4.726, 11.037], [0.931, 2.865, 11.67], [4.453, 9.65, 6.981], [6.989, 6.587, 13.595], [8.537, 1.467, 6.533], [8.624, 7.176, 10.829], [3.18, 5.567, 12.014], [7.376, 3.233, 5.22], [0.946, 4.693, 7.222], [4.159, 2.654, 12.394], [5.803, 0.1, 10.82], [6.876, 3.673, 9.143], [5.668, 2.308, 6.745], [5.108, 9.351, 11.6], [1.786, 2.098, 10.514], [7.638, 4.477, 6.261], [7.383, 4.856, 10.13], [6.991, 2.116, 9.602], [7.037, 1.801, 6.005], [3.736, 7.984, 9.04], [10.005, 0.621, 15.896], [10.364, 10.287, 9.765], [4.227, 7.091, 6.634], [0.634, 2.072, 6.813], [2.06, 8.692, 7.115], [8.181, 8.72, 13.013], [3.437, 4.14, 12.738], [4.156, 5.915, 10.754], [10.164, 4.079, 16.081], [1.084, 0.922, 15.578], [0.058, 7.853, 12.511], [10.15, 5.696, 7.245], [9.195, 8.378, 11.804], [1.544, 3.213, 7.551], [5.978, 0.838, 9.392], [6.539, 0.26, 5.628], [0.088, 8.867, 8.947], [5.784, 6.479, 8.61], [7.687, 3.846, 7.759], [4.573, 2.698, 7.871], [2.932, 6.828, 14.82], [4.837, 7.051, 9.806], [0.469, 8.68, 7.365], [9.09, 5.178, 6.12], [5.636, 8.026, 10.802], [5.279, 3.87, 8.785], [3.382, 6.662, 13.206], [10.352, 9.984, 6.589], [3.311, 2.145, 11.066], [6.855, 8.187, 13.803], [9.738, 0.863, 8.72], [0.494, 4.437, 11.887], [5.798, 6.813, 7.003], [8.787, 5.705, 10.169], [4.536, 1.378, 8.827], [9.944, 0.983, 7.119], [3.575, 8.362, 7.451], [5.633, 9.085, 13.142], [6.461, 5.6, 6.174], [1.093, 10.03, 18.56], [6.073, 9.755, 6.844], [3.539, 9.607, 11.644], [9.519, 5.755, 8.739], [6.605, 8.215, 6.692], [3.15, 3.108, 7.21], [6.627, 10.364, 8.26], [1.504, 2.949, 9.139], [10.481, 7.232, 6.848], [4.722, 1.25, 22.702], [9.747, 1.466, 17.301], [1.219, 7.972, 24.092], [1.217, 9.225, 22.509], [6.55, -0.047, 20.896], [6.468, 5.387, 22.991], [2.899, 3.558, 16.803], [1.222, 6.5, 22.704], [6.468, 4.012, 24.462], [8.215, 9.227, 22.509], [9.969, 5.389, 22.992], [4.721, 2.72, 24.093], [4.069, 6.685, 15.967], [10.072, 6.281, 18.749], [7.996, 8.869, 20.343], [9.948, 4.869, 20.689], [8.218, 6.503, 22.702], [8.381, 4.554, 18.423], [2.924, 5.308, 20.95], [1.222, 3.974, 22.512], [3.177, 8.164, 19.828], [6.926, 1.885, 17.224], [2.778, 5.46, 17.354], [1.49, 9.029, 20.385], [1.437, 3.95, 20.393], [2.971, 1.572, 24.519], [2.968, 4.013, 24.47], [0.353, 7.526, 20.001], [9.941, 0.843, 19.213], [9.964, 1.574, 24.519], [2.971, 6.824, 24.52], [6.492, 5.271, 20.882], [0.827, 2.174, 19.669], [8.034, 4.028, 20.361], [8.851, 1.212, 14.934], [6.468, 9.264, 24.467], [8.219, 1.255, 22.693], [4.719, 6.502, 22.7], [9.056, 6.851, 17.128], [9.966, 0.138, 22.992], [4.655, 4.447, 20.27], [6.468, 6.821, 24.518], [9.969, 6.823, 24.518], [4.725, 9.226, 22.507], [4.716, 3.975, 22.511], [2.968, 0.138, 22.992], [4.478, 5.394, 18.482], [8.161, 10.162, 18.804], [1.218, 1.25, 22.709], [1.385, 8.967, 16.691], [4.72, 7.971, 24.091], [8.399, 7.092, 19.634], [2.969, 9.264, 24.46], [8.219, 2.722, 24.088], [6.683, 1.204, 19.17], [4.921, 0.274, 18.837], [8.219, 3.979, 22.506], [6.474, 1.57, 24.516], [8.218, 7.972, 24.093], [9.967, 4.015, 24.463], [6.471, 0.135, 22.991], [1.307, 7.142, 17.402], [2.934, 0.014, 20.888], [8.458, 3.394, 16.742], [4.646, 9.352, 20.316], [6.162, 8.215, 19.633], [1.219, 2.723, 24.096], [10.035, 9.495, 16.108], [2.97, 5.385, 22.996], [9.964, 9.265, 24.464], [7.519, 4.776, 15.755], [6.12, 2.996, 19.834], [2.852, 1.477, 18.254], [3.89, 0.137, 14.929], [1.831, 8.72, 12.142], [2.076, 8.216, 14.834], [1.685, 3.132, 14.787], [6.654, 6.682, 17.528], [6.987, 0.179, 15.925], [6.832, 8.476, 15.406], [6.335, 4.754, 13.078], [9.681, 6.2, 14.996], [8.502, 2.113, 19.884], [9.948, 10.126, 20.844], [3.27, 3.032, 19.952], [3.178, 9.899, 16.677], [5.741, 3.047, 12.163], [1.938, 5.609, 15.24], [1.259, 4.934, 18.665], [3.866, 1.795, 13.713]]}, "run_times": ["melt and quench of 2 cells with the learned potential PET-MAD, 64 runs (162 atoms): 2,187 to 12,971 s each on 4 vCPUs (AMD EPYC, Intel Xeon).", "r²SCAN relaxation, 117 runs (162 atoms): 395 to 4,771 s each on 16 vCPUs (AMD EPYC, Intel Xeon).", "HSE06 single point (162 atoms): 1,364 s on 16 vCPUs (AMD EPYC)."]}